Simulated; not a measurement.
{"formula": "C4H5N3", "space_group": "Cmc2_1", "property": "band gap", "method": {"name": "HSE06, without phonons or spin–orbit coupling, but for the values that name the coupling", "program": "dft", "known_error": "In our tests on crystals of molecules or rare-gas atoms, HSE06's gap was 2 to 4.6 eV narrower than our G₀W₀'s and 3.8 narrower than one measured band gap, though 0.3 above one edge of absorption."}, "notes": ["HSE06's band edges were sought on its k-mesh, at points where the ground state's bands lie at or near their edges, and where its own levels pointed to a narrower gap. So a place that symmetry doesn't fix is usually taken from those bands, and is only rough.", "Coordinates of k are in the reciprocal axes of the conventional cell."], "values": {"band_gap_eV": 6.01, "gap_type": "indirect", "valence_top_at": "near k = (0.01, 0.22, 0)", "conduction_bottom_at": "zone-boundary point k = (1, 0, 0)", "least_direct_gap_eV": 6.05, "least_direct_gap_at": "near k = (1, 0.17, 0)", "band_gap_with_spin_orbit_eV": 6.01}, "structure": {"cell": {"a": 11.496, "b": 5.137, "c": 7.532}, "sites": [["C", "8b", 0.1073, 0.0787, 0], ["C", "8b", 0.1313, 0.2865, 0.1289], ["H", "4a", 0, 0.2875, 0.8375], ["H", "8b", 0.1064, 0.1077, 0.57], ["H", "8b", 0.1805, 0.075, 0.9073], ["N", "4a", 0, 0.1132, 0.9013], ["N", "8b", 0.1471, 0.4588, 0.2245]], "relaxed_in": "r²SCAN+rVV10", "starting_structure": "a measured one from the Crystallography Open Database"}, "ground_state": {"method": "r²SCAN+rVV10", "program": "dft", "energy_above_hull_meV_per_atom": 293, "band_gap_eV": 4.78, "magnetic_order": "none"}, "notes_on_the_results": {"notes": ["Spin–orbit coupling doesn't change the gap in r²SCAN on this structure, and so is taken not to change HSE06's.", "The remaining notes are on the crystal's structure and ground state.", "Its volume ends 10% smaller than in the measured structure from which it began. The calculation leaves out thermal and zero-point expansion.", "The crystal's relaxation began in space group P2_1 with 24 atoms in the primitive cell, and ended within 0.03 Å of the higher symmetry of space group Cmc2_1.", "Another structure of this formula, a measured one (COD 2207775) in space group C2/c, made of separate C₄H₅N₃ molecules whose atoms are bonded differently, lies 114 meV per atom below the crystal."]}, "run_times": {"this_property": ["HSE06 single point with band energies (24 atoms, 24 k-points, bands at 6 k-points): 8 s on 16 vCPUs (AMD EPYC).", "r²SCAN single point (24 atoms, 48 k-points): 13 s on 4 vCPUs (Intel Xeon).", "r²SCAN single point (24 atoms, 180 k-points): 15 s on 16 vCPUs (Intel Xeon).", "r²SCAN single point with band energies (24 atoms, 48 k-points, bands at 124 k-points): 6 s on 16 vCPUs (AMD EPYC).", "r²SCAN single point with band energies (24 atoms, 48 k-points, bands at 17 k-points): 21 s on 4 vCPUs (Intel Xeon).", "r²SCAN+SOC single point with band energies (24 atoms, 48 k-points, with a search for the band edges over many further k-points): 50 s on 16 vCPUs (Intel Xeon).", "Together these used 23 vCPU-minutes.", "Of these, the runs added for a study of the band edges with spin–orbit coupling (methods run: r²SCAN, r²SCAN+SOC) used 21 vCPU-minutes.", "A calculation may also rest on runs that weren't added for it."]}}